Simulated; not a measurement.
{"formula": "Nb3WRe", "space_group": "Cmcm", "property": "plasma frequency and Fermi velocity", "method": {"name": "r²SCAN", "program": "The DFT code and BoltzTraP2 26.3.1", "known_error": "In our tests on 28 metals, its plasma frequencies missed the measured ones by 13% in the median and were mostly too high, most of all in the magnets Fe and FeSn, at 1.7 and 2.6 times the measured."}, "notes": ["BoltzTraP2 interpolated the bands from 523 irreducible k-points. The sums over the Fermi surface are at 300 K, without spin–orbit coupling. The plasma frequency is Drude's, unscreened. All electrons are taken to have one mean free path λ, which isn't calculated. Correlations that make electrons heavier are left out."], "structure": {"cell": {"a": 4.552, "b": 16.202, "c": 4.551}, "sites": [["Nb", "4c", 0, 0.0537, 0.25], ["Nb", "4c", 0, 0.2497, 0.25], ["Nb", "4c", 0, 0.446, 0.25], ["W", "4c", 0, 0.8498, 0.25], ["Re", "4c", 0, 0.6504, 0.25]], "relaxed_in": "r²SCAN", "starting_structure": "a calculated one from the Alexandria database"}, "values": {"plasma_frequency_eV": 5.97, "rms_fermi_velocity_1e5_m_per_s": 6.45, "resistivity_times_mean_free_path_1e-16_ohm_m2": 9.76, "lowest_plasma_frequency_eV": 4.77, "highest_plasma_frequency_eV": 6.63, "resistivity_times_mean_free_path_along_best_axis_1e-16_ohm_m2": 8.14, "resistivity_times_mean_free_path_along_worst_axis_1e-16_ohm_m2": 14.9}, "ground_state": {"method": "r²SCAN", "program": "dft", "energy_above_hull_meV_per_atom": 4, "magnetic_order": "none"}, "notes_on_the_results": {"notes": ["The plasma frequency is 6.63 eV along c, 6.36 along a and 4.77 along b, with a root mean square of 5.97. On their own k-mesh, these sums have 0.55 states per eV and atom at the Fermi level.", "The resistivity times λ is 8.14 × 10⁻¹⁶ Ω m² along c, 8.51 along a and 14.9 along b, with a harmonic mean of 9.76."]}, "run_times": {"this_property": ["r²SCAN single point with band energies, 5 runs (10 atoms, 280 k-points): from 8 s to 32 s (both of those: bands at 320 k-points) on 16 vCPUs, summing to 83 s.", "BoltzTraP2, band interpolation and Boltzmann transport, 3 runs (10 atoms): from 9 s (10 bands, 84 irreducible k-points) to 10 s (11 bands, 523 irreducible k-points) on 4 vCPUs (AMD EPYC), summing to 28 s.", "Together these used 24 vCPU-minutes."]}}